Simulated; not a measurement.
{"formula": "PbCuOsO5", "space_group": "C2/c", "property": "relaxed structure and formation energy", "method": {"name": "r²SCAN", "program": "dft", "known_error": "On oxides and halides in our tests, it missed measured formation enthalpies by 0.07 eV per atom and volumes by 1% on average. Its competing phases and elements may have used any of our builds. Put on one zero, their energies agreed within 0.13 meV per atom in nine of ten, but about one magnetic run in fifty ended in another state."}, "notes": ["The hull is built from a list of measured and predicted phases of these elements, in the same method. Most of those were relaxed by a learned potential and then loosely by DFT, which in a few left the potential's cell as it was.", "In our tests the cohesive energies of 22 transition metals missed by 0.4 eV per atom on average, and a compound carries its elements' errors in proportion.", "Without spin–orbit coupling, which lowers free atoms of Tl, Pb, Bi and Po, the cohesive energy is too high.", "A label such as O1 counts that element's sites, in the structure's order.", "The formation energy is relative to fcc Pb, fcc Cu, hcp Os and O₂ molecules.", "Our list of phases has no other structure of this formula, so none was compared.", "r²SCAN binds monovalent Cu in oxides too weakly against divalent Cu and the metal, by about 0.1 eV for each Cu atom in our test against measurement. So it makes Cu₂O unstable against CuO and Cu, though the real one is stable.", "Without a U, r²SCAN can turn an insulating oxide or halide with moments into a metal.", "r²SCAN can give a metal moments that are too large, or that the real one lacks, and can choose the wrong order."], "caution": "Some of these results are doubtful; see the notes after them.", "structure": {"cell": {"a": 6.895, "b": 9.407, "c": 7.38, "beta": 116.16}, "sites": [["Pb", "4e", 0, 0.3184, 0.25], ["Cu", "4e", 0, 0.6905, 0.25], ["Os", "4a", 0, 0, 0], ["O", "4e", 0, 0.0612, 0.25], ["O", "8f", 0.0905, 0.1934, 0.5879], ["O", "8f", 0.2151, 0.4498, 0.9038]], "relaxed_in": "r²SCAN", "before_relaxation": {"source": "a calculated one from the Alexandria database", "space_group": "C2/c", "cell": {"a": 7.018, "b": 9.452, "c": 7.478, "beta": 116.48}, "sites": [["Pb", "4e", 0, 0.3197, 0.25], ["Cu", "4e", 0, 0.6887, 0.25], ["Os", "4a", 0, 0, 0], ["O", "4e", 0, 0.0536, 0.25], ["O", "8f", 0.0831, 0.1967, 0.5818], ["O", "8f", 0.2105, 0.4557, 0.8965]]}}, "values": {"formation_energy_eV_per_atom": -1.058, "energy_above_hull_meV_per_atom": 33, "cohesive_energy_eV_per_atom": 4.69, "band_gap_eV": 0.0, "states_at_fermi_level_per_eV_per_atom": 0.1, "unenhanced_sommerfeld_coefficient_mJ_per_K2_per_mol_of_atoms": 0.23, "density_g_per_cm3": 8.36, "volume_Å3_per_atom": 13.43, "magnetic_order": "antiferromagnetic", "net_moment_μB_per_formula_unit": 0.0, "formation_energy_with_spin_orbit_eV_per_atom": -1.021, "band_gap_with_spin_orbit_eV": 0.0, "states_at_fermi_level_with_spin_orbit_per_eV_per_atom": 0.15, "dimensions_of_bonding": 3, "is_polar": false, "nearest_neighbours_Å": {"Os–O": 1.83, "Cu–O": 1.92, "Pb–O": 2.42}, "neighbours": {"Pb": "7 O at 2.42 to 2.60 Å", "Cu": "4 O (2 at 1.92 and 2 at 1.94 Å) [CuO₄ tetrahedron, angles 94 to 114°]", "Os": "6 O (2 at 1.83, 2 at 1.93 and 2 at 1.94 Å) [OsO₆ octahedron, angles 85 to 95°]", "O1": "2 Os at 1.93 Å (145° apart) and 1 Pb at 2.42 Å", "O2": "1 Cu at 1.92 Å, 1 Os at 1.94 Å (Cu–O–Os 127°) and 2 Pb at 2.54 and 2.57 Å", "O3": "1 Os at 1.83 Å, 1 Cu at 1.94 Å (Os–O–Cu 145°) and 1 Pb at 2.60 Å"}, "shortest_distances_of_other_pairs_Å": {"Cu–Os": 3.45, "Pb–Cu": 3.5, "Pb–Os": 3.52, "Os–Os": 3.69, "Cu–Cu": 3.94, "Pb–Pb": 3.99}, "lowest_mixture_of_other_formulas": [{"formula": "PbOsO4", "space_group": "P2_1/c", "share_of_atoms": 0.75, "formation_energy_eV_per_atom": -1.198, "structure_is_by_analogy": true}, {"formula": "CuO", "space_group": "C2/c", "share_of_atoms": 0.25, "formation_energy_eV_per_atom": -0.771, "structure_is_from": "the Materials Project"}], "energy_above_that_mixture_meV_per_atom": 33}, "notes_on_the_results": {"notes": ["DFT reaches this structure both by itself and after a learned potential has taken the relaxation's first steps. No distortion of lower symmetry was looked for, except any that an order of spins or orbitals brings, so the crystal may be unstable against one.", "The values with spin–orbit coupling rest on a further run, with no atom moved and the spins started along c. All the others leave it out. In our tests on four compounds of Pb, formation energies lay 0.12 eV per atom below measured enthalpies on average without the coupling, and 0.03 below with it. The coupling's change in the states at the Fermi level is only rough, above all near a band's edge, since its tetrahedra aren't corrected for the bands' curvature.", "The states at the Fermi level are averaged over about 0.1 eV. Its bands overlap so little that this average may be what gives it most of them, so they and the Sommerfeld coefficient are only rough.", "Through its 7 O, Pb shares edges with 2 Pb, 1 Cu and 4 Os, and corners with 4 Cu. Through its 4 O, Cu shares an edge with 1 Pb, and corners with 4 Pb and 4 Os. Through its 6 O, Os shares edges with 4 Pb, and corners with 4 Cu and 2 Os (Os–O–Os 145°).", "It has no gap, as the valence and conduction bands overlap, by at least 0.09 eV.", "With spin–orbit coupling it has no gap, as the valence and conduction bands overlap by at least 0.16 eV. Without it there is none, as they overlap by at least 0.09 eV. The two overlaps come from different k-points, so a change in them needn't all be the coupling's."]}, "run_times": {"relaxation_and_ground_state": ["The learned potential PET-MAD, first guess at the structure, which DFT may not use (16 atoms): 19 s on 4 vCPUs (AMD EPYC).", "r²SCAN single point, 3 runs (16 atoms): from 22 s (48 k-points, spin-polarised) to 23 s (150 k-points, light settings) on 4 vCPUs (Intel Xeon), summing to 67 s.", "r²SCAN single point, 14 runs (spin-polarised): from 6 s (16 atoms, 144 k-points, light settings) to 83 s (32 atoms, 240 k-points) on 16 vCPUs, summing to 7.3 min.", "r²SCAN relaxation, 4 runs (spin-polarised): from 16 s (16 atoms, 175 k-points, 3 steps) to 86 s (32 atoms, 90 k-points, 6 steps) on 16 vCPUs, summing to 3.2 min.", "r²SCAN single point with band energies, 3 runs (32 atoms, 240 k-points, spin-polarised): from 68 s (bands at 17 k-points) to 3.9 min (bands at 197 k-points) on 16 vCPUs, summing to 6.3 min.", "r²SCAN single point with density of states (32 atoms, 48 k-points, 384-point k-mesh for the density of states, spin-polarised): 58 s on 16 vCPUs (Intel Xeon).", "r²SCAN+SOC single point with density of states (32 atoms, 48 k-points, 384-point k-mesh for the density of states): 5.0 min on 16 vCPUs (Intel Xeon).", "r²SCAN+SOC single point with band energies (32 atoms, 48 k-points, bands at 13 k-points): 3.4 min on 16 vCPUs (Intel Xeon).", "Together these used 7.1 vCPU-hours."]}}